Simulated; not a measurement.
{"formula": "Sc2Te3", "space_group": "P2_1/m", "property": "surface energy and band edges", "of": {"face": "(1 0 -1)", "termination": "Te, with Te at 0.31 Å and Sc at 0.42 Å beneath it as cut"}, "method": {"name": "r²SCAN+rVV10 on a slab, with HSE06 for the band edges that are marked so", "program": "dft", "known_error": "In our tests on ten faces, ionisation energies were on average 0.4 eV off in HSE06 and 0.8 in r²SCAN, and up to 1.1 and 1.7 too low (MgO), and seven faces' affinities 0.3 and 0.4 eV off on average, and up to 0.9 and 1.2; the surface energy is untested."}, "notes": ["The cut breaks 4.3 Sc–Te (2.96 Å) bonds per nm², for the two new faces together.", "The slab is bare and stoichiometric. A learned potential (PET-OMat) chose its cut and starting positions, from which r²SCAN+rVV10 relaxed it, with its middle held. A reconstruction may have been missed.", "The remaining notes are on the crystal's structure and ground state.", "The ground state's two gaps alone don't show whether spin–orbit coupling has inverted the bands.", "With spin–orbit coupling a gap in r²SCAN+rVV10 is usually too narrow, unless the bands are inverted, so it needn't be nearer the real one than the gap without."], "caution": "Some of these results are doubtful; see the notes after them.", "values": {"surface_energy_J_per_m2": 0.33, "ionisation_energy_eV": 5.13, "electron_affinity_eV": 4.67, "ionisation_energy_hse06_eV": 5.27, "electron_affinity_hse06_eV": 4.42, "gap_at_face_eV": 0.46, "tensile_surface_stress_averaged_over_directions_N_per_m": 0.4, "outer_atoms_move_out_from_slab_middle_A": {"Te": 0.04}}, "structure": {"cell": {"a": 7.201, "b": 4.113, "c": 10.368, "beta": 102.78}, "sites": [["Sc", "2e", 0.1324, 0.25, 0.1464], ["Sc", "2e", 0.2701, 0.25, 0.5102], ["Te", "2e", 0.5217, 0.25, 0.3256], ["Te", "2e", 0.748, 0.25, 0.0043], ["Te", "2e", 0.9657, 0.25, 0.6608]], "relaxed_in": "r²SCAN+rVV10", "starting_structure": "a calculated one from the Alexandria database", "slab": {"atoms": 30, "thickness_A": 19.4, "surface_cell": {"a": 4.11, "b": 11.24, "gamma": 90.0}}}, "ground_state": {"method": "r²SCAN+rVV10", "program": "dft", "energy_above_hull_meV_per_atom": 15, "magnetic_order": "none"}, "notes_on_the_results": {"notes": ["The values leave out spin–orbit coupling, which takes the crystal's gap from 0.46 to 0.19 eV, and can move both band edges. If it inverts the bands, the real face may have states that cross the gap.", "The remaining notes are on the crystal's structure and ground state.", "The crystal lies 15 meV per atom above another structure of this formula, a measured one (COD 9008008) in space group Fddd.", "In r²SCAN+rVV10, a gap as narrow as this crystal's is often half the real one, or less."]}, "run_times": {"this_property": ["The learned potential PET-OMat, first guess at the structure, which DFT may not use (10 atoms): 13 s on 4 vCPUs (AMD EPYC).", "The learned potential PET-OMat, screening and relaxations of candidate slabs, 3 runs (at most 128 atoms): from 60 s (1 face) to 3.5 min (13 faces) on 16 vCPUs, summing to 5.5 min.", "r²SCAN+rVV10 relaxation in a fixed cell, 6 runs (cell with vacuum): from 17 s (20 atoms, 12 k-points, 4 steps) to 47 s (30 atoms, 12 k-points, 5 steps) on 16 vCPUs (AMD EPYC), summing to 3.3 min.", "r²SCAN+rVV10 single point, 7 runs (cell with vacuum): from 10 s (20 atoms, 21 k-points) to 35 s (50 atoms, 14 k-points) on 16 vCPUs (AMD EPYC), summing to 2.3 min.", "r²SCAN+rVV10 single point, 5 runs: from 16 s (10 atoms, 126 k-points) to 22 s (20 atoms, 8 k-points, cell with vacuum) on 4 vCPUs (AMD EPYC), summing to 94 s.", "r²SCAN+rVV10 single point with band energies, 3 runs (cell with vacuum): from 44 s (30 atoms, 21 k-points, bands at 21 k-points) to 77 s (50 atoms, 14 k-points, bands at 21 k-points) on 16 vCPUs (AMD EPYC), summing to 2.8 min.", "r²SCAN+rVV10 single point with band energies, 2 runs (10 atoms, bands at 1 k-point): 11 s (70 k-points) and 11 s (72 k-points) on 4 vCPUs (AMD EPYC).", "HSE06 single point with band energies (10 atoms, 70 k-points, bands at 3 k-points): 34 s on 16 vCPUs (AMD EPYC).", "HSE06 single point, 3 runs (cell with vacuum): from 44 s (20 atoms, 12 k-points) to 1.9 min (30 atoms, 8 k-points) on 16 vCPUs (AMD EPYC), summing to 3.5 min.", "Together these used 4.9 vCPU-hours.", "These runs were for 3 cuts of its faces together."]}}